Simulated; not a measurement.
{"series": "A free film of a compound in the phase rutile (P4₂/mnm) with (001) faces, 7 layers of cations thick, at its crystal's own lattice, bare", "what_changes": "the compound", "about": "These values are gathered from the members' own records, and the series may have further members that aren't given here. A pair of members is compared in the methods that have both. The methods disagree on it if two put it in opposite orders, each by more than any stated margin, and it's otherwise too close to tell if one is within that margin. Signs are counted likewise. A percentage is null where the mean size is within the margin. Agreement between methods doesn't show that they're right.", "quantities": [{"quantity": "the mean surface energy of its two faces, in J/m²", "methods_and_checks": ["Single points, in VASP unless another code is named, on r²SCAN+rVV10 structures that the learned potential PET-MAD searched, at 0 K with static nuclei. One-shot HSE06 is HSE06's energy and levels on r²SCAN+rVV10's orbitals, without self-consistency. r²SCAN+rVV10's bare surface energies, as means over Wulff shapes, against 17 measured on oxides, nearly all by calorimetry on powders: 28% off on average (our mark is 25%), and 7 are too large in size; the changes between them are 79% off (mark 50%), and 37 of 49 go the right way. This missed our marks. The measurements disagree too: monoclinic ZrO2 has 3.45 J/m² by its heat of solution (Radha et al., 2009), and 1.93 by that of adsorbing water (Drazin and Castro, 2015). r²SCAN+rVV10's shifts of the outer atoms, against 18 from diffraction on TiO2, Al2O3, MgO and ZnO: 64% off on average (our mark is 40%), and 12 are too large in size; 16 of 18 have the right sign. This missed our marks. A search with twice the effort, from another seed, found a lower form, by over 0.02 J/m², in 0 of 40 bare films that keep their phase. The largest gain was 0.00 J/m², or 0% of their mean surface energy. The records give the forms so found, but a film with no such start may have missed as much."], "members": [{"member": "TiO2", "r²SCAN+rVV10": 1.906, "r²SCAN": 1.679, "PBEsol": 1.554, "LDA": 1.818, "one-shot HSE06": 1.574, "HSE06": 1.589}, {"member": "SnO2", "r²SCAN+rVV10": 2.373, "r²SCAN": 2.167, "PBEsol": 2.011, "LDA": 2.266, "one-shot HSE06": 2.081, "HSE06": 2.063}, {"member": "GeO2", "r²SCAN+rVV10": 2.605, "r²SCAN": 2.347, "PBEsol": 2.199, "LDA": 2.546, "one-shot HSE06": 2.229, "HSE06": 2.221}], "agreement": {"margin": 0.02, "all methods": {"on_each_member's_sign": {"agree": 3, "disagree": 0}, "on_each_pair's_order": {"agree": 3, "disagree": 0}}, "r²SCAN against r²SCAN+rVV10": {"on_each_member's_sign": {"agree": 3, "disagree": 0}, "on_each_pair's_order": {"agree": 3, "disagree": 0}, "mean_difference": -0.23, "mean_absolute_difference_as_percent_of_the_mean_size": 10.0, "mean_absolute_difference_in_changes_between_members_as_percent_of_their_mean_size": 7.4}, "PBEsol against r²SCAN+rVV10": {"on_each_member's_sign": {"agree": 3, "disagree": 0}, "on_each_pair's_order": {"agree": 3, "disagree": 0}, "mean_difference": -0.373, "mean_absolute_difference_as_percent_of_the_mean_size": 16.3, "mean_absolute_difference_in_changes_between_members_as_percent_of_their_mean_size": 7.7}, "LDA against r²SCAN+rVV10": {"on_each_member's_sign": {"agree": 3, "disagree": 0}, "on_each_pair's_order": {"agree": 3, "disagree": 0}, "mean_difference": -0.0847, "mean_absolute_difference_as_percent_of_the_mean_size": 3.7, "mean_absolute_difference_in_changes_between_members_as_percent_of_their_mean_size": 6.9}, "one-shot HSE06 against r²SCAN+rVV10": {"on_each_member's_sign": {"agree": 3, "disagree": 0}, "on_each_pair's_order": {"agree": 3, "disagree": 0}, "mean_difference": -0.333, "mean_absolute_difference_as_percent_of_the_mean_size": 14.5, "mean_absolute_difference_in_changes_between_members_as_percent_of_their_mean_size": 12.0}, "HSE06 against r²SCAN+rVV10": {"on_each_member's_sign": {"agree": 3, "disagree": 0}, "on_each_pair's_order": {"agree": 3, "disagree": 0}, "mean_difference": -0.337, "mean_absolute_difference_as_percent_of_the_mean_size": 14.7, "mean_absolute_difference_in_changes_between_members_as_percent_of_their_mean_size": 10.6}}}, {"quantity": "the film's energy over the compound's usual crystal, in meV per cation", "methods_and_checks": ["Single points, in VASP unless another code is named, on r²SCAN+rVV10 structures that the learned potential PET-MAD searched, at 0 K with static nuclei. One-shot HSE06 is HSE06's energy and levels on r²SCAN+rVV10's orbitals, without self-consistency. r²SCAN+rVV10's bare surface energies, as means over Wulff shapes, against 17 measured on oxides, nearly all by calorimetry on powders: 28% off on average (our mark is 25%), and 7 are too large in size; the changes between them are 79% off (mark 50%), and 37 of 49 go the right way. This missed our marks. The measurements disagree too: monoclinic ZrO2 has 3.45 J/m² by its heat of solution (Radha et al., 2009), and 1.93 by that of adsorbing water (Drazin and Castro, 2015). r²SCAN+rVV10's shifts of the outer atoms, against 18 from diffraction on TiO2, Al2O3, MgO and ZnO: 64% off on average (our mark is 40%), and 12 are too large in size; 16 of 18 have the right sign. This missed our marks. A search with twice the effort, from another seed, found a lower form, by over 0.02 J/m², in 0 of 40 bare films that keep their phase. The largest gain was 0.00 J/m², or 0% of their mean surface energy. The records give the forms so found, but a film with no such start may have missed as much."], "members": [{"member": "TiO2", "r²SCAN+rVV10": 714.1, "r²SCAN": 629.3, "PBEsol": 582.1, "LDA": 681.2, "one-shot HSE06": 589.7, "HSE06": 595.6}, {"member": "SnO2", "r²SCAN+rVV10": 954.1, "r²SCAN": 871.2, "PBEsol": 808.4, "LDA": 910.8, "one-shot HSE06": 836.5, "HSE06": 829.2}, {"member": "GeO2", "r²SCAN+rVV10": 901.1, "r²SCAN": 812.0, "PBEsol": 760.7, "LDA": 880.8, "one-shot HSE06": 770.9, "HSE06": 768.2}], "agreement": {"margin": 3.0, "all methods": {"on_each_member's_sign": {"agree": 3, "disagree": 0}, "on_each_pair's_order": {"agree": 3, "disagree": 0}}, "r²SCAN against r²SCAN+rVV10": {"on_each_member's_sign": {"agree": 3, "disagree": 0}, "on_each_pair's_order": {"agree": 3, "disagree": 0}, "mean_difference": -85.6, "mean_absolute_difference_as_percent_of_the_mean_size": 10.0, "mean_absolute_difference_in_changes_between_members_as_percent_of_their_mean_size": 2.6}, "PBEsol against r²SCAN+rVV10": {"on_each_member's_sign": {"agree": 3, "disagree": 0}, "on_each_pair's_order": {"agree": 3, "disagree": 0}, "mean_difference": -139.0, "mean_absolute_difference_as_percent_of_the_mean_size": 16.3, "mean_absolute_difference_in_changes_between_members_as_percent_of_their_mean_size": 5.7}, "LDA against r²SCAN+rVV10": {"on_each_member's_sign": {"agree": 3, "disagree": 0}, "on_each_pair's_order": {"agree": 3, "disagree": 0}, "mean_difference": -32.2, "mean_absolute_difference_as_percent_of_the_mean_size": 3.8, "mean_absolute_difference_in_changes_between_members_as_percent_of_their_mean_size": 9.6}, "one-shot HSE06 against r²SCAN+rVV10": {"on_each_member's_sign": {"agree": 3, "disagree": 0}, "on_each_pair's_order": {"agree": 3, "disagree": 0}, "mean_difference": -124.0, "mean_absolute_difference_as_percent_of_the_mean_size": 14.5, "mean_absolute_difference_in_changes_between_members_as_percent_of_their_mean_size": 5.3}, "HSE06 against r²SCAN+rVV10": {"on_each_member's_sign": {"agree": 3, "disagree": 0}, "on_each_pair's_order": {"agree": 3, "disagree": 0}, "mean_difference": -125.0, "mean_absolute_difference_as_percent_of_the_mean_size": 14.6, "mean_absolute_difference_in_changes_between_members_as_percent_of_their_mean_size": 6.0}}}, {"quantity": "the film's gap, in eV", "methods_and_checks": ["Single points, in VASP unless another code is named, on r²SCAN+rVV10 structures that the learned potential PET-MAD searched, at 0 K with static nuclei. One-shot HSE06 is HSE06's energy and levels on r²SCAN+rVV10's orbitals, without self-consistency. The crystals' ionisation energies in HSE06, one-shot or self-consistent, against 9 from photoemission on oxides and GaN: 7% off on average (our mark is 10%), and 3 are too large in size; the changes between them are 71% off (mark 50%), and 24 of 27 go the right way. This missed our marks. A search with twice the effort, from another seed, found a lower form, by over 0.02 J/m², in 0 of 40 bare films that keep their phase. The largest gain was 0.00 J/m², or 0% of their mean surface energy. The records give the forms so found, but a film with no such start may have missed as much. One-shot gaps are wider than self-consistent ones by 10% in TiO2, 32% in CeO2, and within 5% of them in our other compounds that had both."], "members": [{"member": "TiO2", "r²SCAN+rVV10": 2.17, "one-shot HSE06": 3.76, "HSE06": 3.35}, {"member": "SnO2", "r²SCAN+rVV10": 1.15, "one-shot HSE06": 2.27, "HSE06": 2.26}, {"member": "GeO2", "r²SCAN+rVV10": 1.32, "one-shot HSE06": 2.54, "HSE06": 2.56}], "agreement": {"margin": 0.05, "all methods": {"on_each_member's_sign": {"agree": 3, "disagree": 0}, "on_each_pair's_order": {"agree": 3, "disagree": 0}}, "one-shot HSE06 against r²SCAN+rVV10": {"on_each_member's_sign": {"agree": 3, "disagree": 0}, "on_each_pair's_order": {"agree": 3, "disagree": 0}, "mean_difference": 1.31, "mean_absolute_difference_as_percent_of_the_mean_size": 84.7, "mean_absolute_difference_in_changes_between_members_as_percent_of_their_mean_size": 46.1}, "HSE06 against r²SCAN+rVV10": {"on_each_member's_sign": {"agree": 3, "disagree": 0}, "on_each_pair's_order": {"agree": 3, "disagree": 0}, "mean_difference": 1.18, "mean_absolute_difference_as_percent_of_the_mean_size": 76.1, "mean_absolute_difference_in_changes_between_members_as_percent_of_their_mean_size": 12.7}}}, {"quantity": "the crystal's ionisation energy through the film's faces, as their mean, in eV", "methods_and_checks": ["Single points, in VASP unless another code is named, on r²SCAN+rVV10 structures that the learned potential PET-MAD searched, at 0 K with static nuclei. One-shot HSE06 is HSE06's energy and levels on r²SCAN+rVV10's orbitals, without self-consistency. The crystals' ionisation energies in HSE06, one-shot or self-consistent, against 9 from photoemission on oxides and GaN: 7% off on average (our mark is 10%), and 3 are too large in size; the changes between them are 71% off (mark 50%), and 24 of 27 go the right way. This missed our marks. A search with twice the effort, from another seed, found a lower form, by over 0.02 J/m², in 0 of 40 bare films that keep their phase. The largest gain was 0.00 J/m², or 0% of their mean surface energy. The records give the forms so found, but a film with no such start may have missed as much. One-shot gaps are wider than self-consistent ones by 10% in TiO2, 32% in CeO2, and within 5% of them in our other compounds that had both."], "members": [{"member": "TiO2", "r²SCAN+rVV10": 5.72, "one-shot HSE06": 6.4, "HSE06": 6.33}, {"member": "SnO2", "r²SCAN+rVV10": 6.65, "one-shot HSE06": 7.52, "HSE06": 7.44}, {"member": "GeO2", "r²SCAN+rVV10": 7.24, "one-shot HSE06": 8.14, "HSE06": 8.08}], "agreement": {"margin": 0.05, "all methods": {"on_each_member's_sign": {"agree": 3, "disagree": 0}, "on_each_pair's_order": {"agree": 3, "disagree": 0}}, "one-shot HSE06 against r²SCAN+rVV10": {"on_each_member's_sign": {"agree": 3, "disagree": 0}, "on_each_pair's_order": {"agree": 3, "disagree": 0}, "mean_difference": 0.817, "mean_absolute_difference_as_percent_of_the_mean_size": 12.5, "mean_absolute_difference_in_changes_between_members_as_percent_of_their_mean_size": 14.5}, "HSE06 against r²SCAN+rVV10": {"on_each_member's_sign": {"agree": 3, "disagree": 0}, "on_each_pair's_order": {"agree": 3, "disagree": 0}, "mean_difference": 0.747, "mean_absolute_difference_as_percent_of_the_mean_size": 11.4, "mean_absolute_difference_in_changes_between_members_as_percent_of_their_mean_size": 15.1}}}, {"quantity": "the mean surface stress, in N/m", "methods_and_checks": ["Single points, in VASP unless another code is named, on r²SCAN+rVV10 structures that the learned potential PET-MAD searched, at 0 K with static nuclei. One-shot HSE06 is HSE06's energy and levels on r²SCAN+rVV10's orbitals, without self-consistency. It hasn't been checked against measurements. A search with twice the effort, from another seed, found a lower form, by over 0.02 J/m², in 0 of 40 bare films that keep their phase. The largest gain was 0.00 J/m², or 0% of their mean surface energy. The records give the forms so found, but a film with no such start may have missed as much."], "members": [{"member": "TiO2", "r²SCAN+rVV10": 1.36}, {"member": "SnO2", "r²SCAN+rVV10": 2.78}, {"member": "GeO2", "r²SCAN+rVV10": 4.8}]}]}